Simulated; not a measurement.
{"formula": "Nb2MnIr5", "space_group": "Amm2", "property": "Mössbauer parameters", "of": {"nucleus": "193Ir"}, "method": {"name": "r²SCAN", "program": "dft", "known_error": "These runs use the DFT code's usual PAW data, as the ground state did."}, "notes": ["The hyperfine field rests on the calculated magnetic order, leaves out its orbital and dipolar parts, which can be as large, and isn't given as a value. It has hardly been tested at this nucleus, and may be several times off.", "Spin–orbit coupling is left out, which can move the gradients at and beside Ir. In our tests it moved some heavy elements' by next to nothing, and Bi's in Bi₂Se₃ by over half.", "The gradients are those of the magnetic state, whose order, uneven filling of the orbitals or slight distortion can give a site a gradient or an asymmetry that the structure's symmetry forbids.", "Where the asymmetry is near 1, the signs and Vzz's axis say little.", "The remaining notes are on the crystal's structure and ground state.", "r²SCAN can give a metal moments that are too large, or that the real one lacks, and can choose the wrong order."], "structure": {"cell": {"a": 4.456, "b": 5.581, "c": 9.536}, "sites": [["Nb", "2a", 0, 0, 0], ["Nb", "2b", 0.5, 0, 0.3291], ["Mn", "2a", 0, 0, 0.5119], ["Ir", "2b", 0.5, 0, 0.8282], ["Ir", "4d", 0, 0.2451, 0.7517], ["Ir", "4e", 0.5, 0.2441, 0.5793]], "relaxed_in": "r²SCAN", "starting_structure": "a calculated one from the Open Quantum Materials Database"}, "values": {"sites": {"Ir1": {"isomer_shift_mm_per_s": 0.64, "quadrupole_splitting_mm_per_s": -1.58, "Vzz_1e21_V_per_m2": -9.75, "asymmetry": 0.56, "Vzz_axis": "along a", "contact_hyperfine_field_T": null}, "Ir2": {"isomer_shift_mm_per_s": 0.75, "quadrupole_splitting_mm_per_s": 2.05, "Vzz_1e21_V_per_m2": 11.8, "asymmetry": 0.89, "Vzz_axis": "at 42° to its shortest bond (to Mn)", "contact_hyperfine_field_T": null}, "Ir3": {"isomer_shift_mm_per_s": 0.76, "quadrupole_splitting_mm_per_s": 0.86, "Vzz_1e21_V_per_m2": 5.02, "asymmetry": 0.81, "Vzz_axis": "towards a neighbouring Nb", "contact_hyperfine_field_T": null}}, "mean_isomer_shift_mm_per_s": 0.73}, "ground_state": {"method": "r²SCAN", "program": "dft", "energy_above_hull_meV_per_atom": 7, "magnetic_order": "antiferromagnetic"}, "notes_on_the_results": {"notes": ["The parameters are for atoms at rest. Velocities are for the γ ray of 73 keV. The splitting has the sign of eQVzz, for the ground level's tabulated quadrupole moment Q of +751 mb (Stone, IAEA, INDC(NDS)-0833, 2021). A site's number counts its element's sites in the structure's order.", "At Ir1 the calculation gives a contact hyperfine field of zero.", "At Ir2 the calculation gives a contact hyperfine field of size 7.6 T.", "At Ir3 the calculation gives a contact hyperfine field of zero.", "By Löwdin's projections in the DFT code, Ir1's d orbitals hold 7.86 electrons, and dxy + dx²−y² − (dxz + dyz)/2 − dz² is 0.00, with z along the axis of Vzz; Ir2's d orbitals hold 7.93 electrons, and dxy + dx²−y² − (dxz + dyz)/2 − dz² is −0.05, with z along the axis of Vzz; Ir3's d orbitals hold 7.93 electrons, and dxy + dx²−y² − (dxz + dyz)/2 − dz² is 0.00, with z along the axis of Vzz. These counts move charge from anions to cations, so they compare only between sites with like neighbours, and to about 0.03 electron. A positive imbalance makes Vzz more positive, but uneven p orbitals, which aren't counted, often outweigh it.", "The isomer shift is against Ir metal, from the density at the nucleus by a straight line that is fitted to the measured shifts of 7 sites. So few sites make the known error itself unsure, and five of them are complex ions, which we calculated in salts of our own choice."]}, "run_times": {"this_property": ["r²SCAN single point with electric field gradients (16 atoms, 768 k-points, spin-polarised): 2.2 min on 16 vCPUs (Intel Xeon).", "r²SCAN single point with electric field gradients on a coarser k-mesh as a check (16 atoms, 360 k-points, spin-polarised): 3.8 min on 16 vCPUs (Intel Xeon).", "r²SCAN single point (16 atoms, 360 k-points, spin-polarised): 90 s on 16 vCPUs (AMD EPYC).", "Together these used 2.0 vCPU-hours."]}}